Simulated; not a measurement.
{"formula": "HfSiO4", "space_group": "I4_1/amd", "property": "a dopant's or impurity's charge states, levels and formation energy", "of": {"defect": "Gd on Hf's site"}, "series": ["Guests on Hf's site in HfSiO4 (I4_1/amd)", "Gd on Hf's site in different crystals"], "results": {"r²SCAN": {"method": {"name": "r²SCAN supercell at one k-point, searched from several starting structures in PBEsol, corrected for its size, and set against HSE06's band edges, with the energies of the states that are stable or nearly so from a larger supercell of 252 atoms, with the 4f electrons of Gd held in the core, as many as Gd³⁺ has", "program": "VASP 6.6.1 for the supercells and the alignment of the band edges, and our DFT code for the host's permittivities, gap in HSE06 and competing phases, with our own scripts for the search, the relaxations and the size correction", "known_error": "As it's run here, 23 levels of single acceptors were 0.20 eV from measured ones on average, or 48% of their mean depth, and mostly too deep. It gave no value for 1 more, which may be the harder ones. The tests of the method as it's run here weren't blind: the calculation, and our rules for which values count, were refined after results on those cases had been seen, though nothing was fitted to them. With earlier builds and no larger supercell, a blind test missed our pass mark on 15 acceptors, whose depths were 0.20 eV from measured ones on average (75% of the mean depth), and mostly too large. Any level at which the 4f shell of Gd gains or loses an electron is missing, and so is any charge that needs one. Localised holes have come out as much as 0.8 eV too deep, which for Zn in Ga₂O₃ was 108% of the measured depth. Formation energies were checked only for 8 interstitial 3d metals in Si, and were 0.43 eV (16%) from measured ones on average, and mostly too low.", "formation_energies": "They are VASP's, all raised by 0.19 eV, which is our DFT code's difference from it on single points at a charge of −1, each with its own elements. That is because VASP's PAW files here are lighter."}, "values": {"host_band_gap_in_HSE06_eV": 7.25, "stable_charges": [0, -1], "further_charges_may_be_stable": true, "transition_levels": [{"charges": "0/-1", "rests_on": "the carrier's orbital in the distorted cell without it, which avoids self-interaction", "above_valence_band_eV": 0.85, "below_conduction_band_eV": 6.4, "kind": "hole localised at the defect"}], "formation_energy_with_fermi_level_at_valence_band_top_eV": {"+1": 2.8, "0": 2.38, "-1": 3.23}, "formation_energy_with_fermi_level_in_mid_gap_eV": -0.39, "growth_for_these_energies": {"favours_the_defect": "most", "chemical_potentials_from_elements_at_0_K_eV": {"Gd": -8.08, "Hf": -9.21}, "in_equilibrium_with": ["O₂ gas at 1000 K and 1 bar", "solid Gd₂Si₂O₇ from the Materials Project"]}, "unpaired_electrons_outside_4f_shells": {"0": 1, "-1": 0}, "capture_of_a_carrier": {"charge_before": 0, "captures": "electron", "zero_phonon_line_eV": 6.4, "relaxation_energy_eV": 1.07, "mean_phonon_energy_meV": 74, "huang_rhys_factor": 14.6, "classical_barrier_to_nonradiative_capture_eV": 6.6, "emission_peak_if_radiative_eV": 5.32, "emission_width_at_300_K_eV": 0.7}}, "bader_charges": {"method": "Bader's partition of r²SCAN's density in our DFT code, on VASP's structures and spins, in units of e. They are usually much smaller than formal charges.", "by_the_cell's_charge": {"−1": {"guest": 2.26, "atom_that_it_replaces": 2.81, "nearest_neighbours": [{"element": "O", "count": 8, "mean_charge": -1.55, "in_the_perfect_crystal": -1.53}]}}}, "second_code": {"method": "Our DFT code repeated the stable states in r²SCAN as single points on VASP's structures and spins, with its own PAW files and its own energies of the elements. It then searched each for a lower electronic state, with the spin free and the atoms held. The structures, the band edges, any change in a larger supercell and any hydrogen-like estimate are taken from the first calculation, so those aren't checked. For a localised carrier only the closed shell at its structure was repeated, since its energy is taken from that.", "levels_above_valence_band": {"(0/−1)": {"VASP_eV": 0.85, "dft_eV": 0.86, "difference_as_percent_of_the_gap": 0.2}}, "formation_energy_from_the_elements_in_mid_gap": {"VASP_eV": 0.54, "dft_eV": 0.73, "difference_as_percent": 36.1}, "search_by_charge": {"−1": "It found no state more than 0.05 eV lower."}}}, "HSE06": {"method": {"name": "HSE06 supercell at one k-point, with the atoms relaxed from where r²SCAN left them after a search in PBEsol, and corrected for its size, with r²SCAN's changes of energy in a larger supercell of 252 atoms, with the 4f electrons of Gd held in the core, as many as Gd³⁺ has", "program": "Our DFT code, after the semilocal runs in VASP 6.6.1, with our own scripts for the search, the relaxations and the size correction", "known_error": "As it's run here, 22 levels of single acceptors were 0.12 eV from measured ones on average, or 29% of their mean depth. It gave no value for 2 more, which may be the harder ones. The tests of the method as it's run here weren't blind: the calculation, and our rules for which values count, were refined after results on those cases had been seen, though nothing was fitted to them. Any level at which the 4f shell of Gd gains or loses an electron is missing, and so is any charge that needs one. It usually binds a localised hole less deeply than the study in r²SCAN does."}, "values": {"host_band_gap_eV": 7.25, "stable_charges": [1, -1], "further_charges_may_be_stable": true, "transition_levels": [{"charges": "+1/-1", "above_valence_band_eV": 0.35, "below_conduction_band_eV": 6.9}]}}, "DD-RSH-CAM": {"method": {"name": "DD-RSH-CAM supercell at one k-point, with the atoms relaxed from where r²SCAN left them after a search in PBEsol, and corrected for its size, with r²SCAN's changes of energy in a larger supercell of 252 atoms, with the 4f electrons of Gd held in the core, as many as Gd³⁺ has", "program": "Our DFT code, after the semilocal runs in VASP 6.6.1, with our own scripts for the search, the relaxations and the size correction", "known_error": "As it's run here, 20 levels of single acceptors were 0.53 eV from measured ones on average, or 122% of their mean depth, and mostly too deep. We count that as a miss. It gave no value for 4 more, which may be the harder ones. The tests of the method as it's run here weren't blind: the calculation, and our rules for which values count, were refined after results on those cases had been seen, though nothing was fitted to them. Any level at which the 4f shell of Gd gains or loses an electron is missing, and so is any charge that needs one. Localised holes have come out over 1 eV too deep, which for Li in MgO is over 150% of the measured depth."}, "values": {"host_band_gap_eV": 8.89, "stable_charges": [1, 0, -1], "further_charges_may_be_stable": true, "transition_levels": [{"charges": "+1/0", "above_valence_band_eV": 1.31, "below_conduction_band_eV": 7.59}, {"charges": "0/-1", "above_valence_band_eV": 1.46, "below_conduction_band_eV": 7.43}], "capture_of_a_carrier": {"charge_before": 0, "captures": "electron", "zero_phonon_line_eV": 7.43, "relaxation_energy_eV": 1.44, "mean_phonon_energy_meV": 77, "huang_rhys_factor": 18.8, "classical_barrier_to_nonradiative_capture_eV": 6.22, "emission_peak_if_radiative_eV": 5.99, "emission_width_at_300_K_eV": 0.82}}}}, "formation_energy_from_the_elements_in_mid_gap": {"about": "The guest comes from its element at 0 K, and any atom that it replaces returns to its own, so no compound limits their chemical potentials. The Fermi level is in the middle of HSE06's gap, and each method has its own lowest charge there. The elements have r²SCAN's structures and magnetic orders in each method, but for weak moments and moves worth under 0.05 eV, and any change that r²SCAN found in a larger supercell is added in each. Unless it's noted otherwise, the r²SCAN and rev-vdW-DF2 values are VASP's, shifted by our DFT code's difference from it on single points in r²SCAN. The HSE06 value comes from the same code and supercells as its levels, with no dispersion forces. The rev-vdW-DF2 value comes from single points in VASP on r²SCAN's structures and spins, at each charge within 0.5 eV of the lowest in r²SCAN. HSE06's and rev-vdW-DF2's formation energies haven't been checked against measurements. HSE06's value rests on elemental Hf, and a hybrid is poorly suited to a metal with partly filled d bands. The 4f electrons of Gd are held in the core, in the metal too, which may move all these values alike by some tenths of an eV.", "r²SCAN": {"program": "VASP, shifted towards our DFT code", "charge": -1, "energy_eV": 0.73}, "HSE06": {"program": "our DFT code", "charge": -1, "energy_eV": 0.74, "by_charge_with_fermi_level_at_valence_band_top_eV": {"+1": 3.67, "−1": 4.36}}, "rev-vdW-DF2": {"program": "VASP, shifted towards our DFT code", "charge": -1, "energy_eV": 0.81}, "agreement": {"on_the_sign": "they agree", "spread_eV": 0.08, "spread_as_percent_of_the_mean_size": 11}}, "explaining_quantities": {"about": "These are for the first supercell, and the charges that came out stable, except those whose energy is only an estimate. Each functional relaxes from the last one's structure, and stops once it's predicted to gain under 8 meV more (16 in r²SCAN, after its first step), so distances may be a few hundredths of an Å off its own minimum, or still the last one's. One k-point can split bonds that should be equal, by as much as 6% for a soft centre in a narrow gap, and so a splitting of that size doesn't show a real distortion. A guest's move off its site may be false too. Orbitals are Kohn–Sham ones at the supercell's one k-point, which misses the band edges, and count from that functional's own valence-band top with no correction for the cell's charge, so they aren't transition levels. The nearest atoms needn't all be bonded.", "host_band_edges_on_r²SCAN's_structure_with_the_mean_potentials_aligned": {"r²SCAN": {"valence_band_top_eV": 0.0, "conduction_band_bottom_eV": 5.95}, "HSE06": {"valence_band_top_eV": -0.82, "conduction_band_bottom_eV": 6.43}}, "host_static_permittivity_in_r²SCAN_principal_values": [11.6, 11.6, 11.6], "r²SCAN": {"moments_and_shares": "within VASP's atomic spheres", "nearest_atoms_of_the_replaced_atom_Å": {"O": [2.11, 2.11, 2.11, 2.11, 2.26, 2.26, 2.26, 2.26]}, "by_charge": {"0": {"nearest_atoms_Å": {"O": [2.17, 2.23, 2.23, 2.33, 2.35, 2.39, 2.39, 2.41]}, "guest_off_its_site_Å": 0.09, "largest_move_of_a_host_atom_Å": 0.19, "percent_of_the_trapped_carrier_on_the_guest": 1}, "-1": {"no_atom_moved_in_this_functional": true, "nearest_atoms_Å": {"O": [2.23, 2.23, 2.23, 2.23, 2.39, 2.39, 2.39, 2.39]}, "guest_off_its_site_Å": 0.0, "largest_move_of_a_host_atom_Å": 0.13, "the_cell's_moment_μB": 0, "highest_filled_orbital": {"eV": 0.01, "percent_on_the_guest": 0}, "lowest_empty_orbital": {"eV": 5.96, "percent_on_the_guest": 0}}}}, "HSE06": {"moments_and_shares": "Hirshfeld's and Voronoi's, in our DFT code", "nearest_atoms_of_the_replaced_atom_Å": {"O": [2.12, 2.12, 2.12, 2.12, 2.26, 2.26, 2.26, 2.26]}, "by_charge": {"+1": {"nearest_atoms_Å": {"O": [2.18, 2.28, 2.29, 2.29, 2.37, 2.41, 2.49]}, "guest_off_its_site_Å": 0.21, "largest_move_of_a_host_atom_Å": 0.93, "the_cell's_moment_μB": 0, "highest_filled_orbital": {"eV": -0.03, "percent_on_the_guest": 0}, "lowest_empty_orbital": {"eV": 5.1, "percent_on_the_guest": 0}}, "-1": {"nearest_atoms_Å": {"O": [2.24, 2.24, 2.24, 2.24, 2.39, 2.4, 2.4, 2.4]}, "guest_off_its_site_Å": 0.0, "largest_move_of_a_host_atom_Å": 0.14, "the_cell's_moment_μB": 0, "highest_filled_orbital": {"eV": 0.0, "percent_on_the_guest": 0}, "lowest_empty_orbital": {"eV": 7.22, "percent_on_the_guest": 0}}}}, "DD-RSH-CAM": {"moments_and_shares": "Hirshfeld's and Voronoi's, in our DFT code", "nearest_atoms_of_the_replaced_atom_Å": {"O": [2.13, 2.13, 2.13, 2.13, 2.26, 2.26, 2.26, 2.26]}, "by_charge": {"+1": {"nearest_atoms_Å": {"O": [2.19, 2.28, 2.29, 2.3, 2.37, 2.42, 2.49]}, "guest_off_its_site_Å": 0.21, "largest_move_of_a_host_atom_Å": 0.95, "the_cell's_moment_μB": 0, "highest_filled_orbital": {"eV": -0.02, "percent_on_the_guest": 0}, "lowest_empty_orbital": {"eV": 7.3, "percent_on_the_guest": 1}}, "0": {"nearest_atoms_Å": {"O": [2.18, 2.25, 2.25, 2.34, 2.35, 2.39, 2.39, 2.42]}, "guest_off_its_site_Å": 0.11, "largest_move_of_a_host_atom_Å": 0.22, "the_cell's_moment_μB": 1, "moment_on_the_guest_μB": 0.01, "highest_filled_orbital": {"eV": -0.03, "percent_on_the_guest": 0}, "lowest_empty_orbital": {"eV": 3.31, "percent_on_the_guest": 1}}, "-1": {"nearest_atoms_Å": {"O": [2.25, 2.26, 2.26, 2.26, 2.4, 2.4, 2.4, 2.4]}, "guest_off_its_site_Å": 0.0, "largest_move_of_a_host_atom_Å": 0.14, "the_cell's_moment_μB": 0, "highest_filled_orbital": {"eV": 0.01, "percent_on_the_guest": 0}, "lowest_empty_orbital": {"eV": 8.87, "percent_on_the_guest": 0}}}}}, "structure": {"host": {"relaxed_in": "r²SCAN", "relaxed_by": "our DFT code", "origin_choice": 2, "cell": {"a": 6.581, "c": 5.971}, "sites": [["Hf", "4a", 0, 0.75, 0.125], ["Si", "4b", 0, 0.25, 0.375], ["O", "16h", 0, 0.0654, 0.1948]], "starting_structure": "a measured one from the Crystallography Open Database"}, "defect_in_r²SCAN": {"supercell_vectors_Å": [[6.581, -6.581, 5.971], [6.581, 6.581, 5.971], [-6.581, -6.581, 5.971]], "the_16_nearest_atoms_from_the_guest_by_charge_Å": {"0": [["O", 0.0, -2.14, 0.39], ["O", -2.2, 0.12, -0.38], ["O", 2.2, 0.12, -0.38], ["O", 0.0, 2.28, 0.47], ["O", 0.0, -1.18, -2.03], ["O", -1.27, 0.1, 2.02], ["O", 1.27, 0.1, 2.02], ["O", 0.0, 1.36, -1.99], ["Si", 0.0, 0.1, -3.01], ["Si", 0.0, 0.1, 3.03], ["Hf", 0.0, -3.21, -1.5], ["Si", 0.0, -3.28, 1.51], ["Hf", -3.29, 0.09, 1.5], ["Hf", 3.29, 0.09, 1.5], ["Si", -3.35, 0.09, -1.5], ["Si", 3.35, 0.09, -1.5]], "-1": [["O", 0.0, 2.19, 0.39], ["O", -2.19, 0.0, -0.39], ["O", 2.19, 0.0, -0.39], ["O", 0.0, -2.19, 0.39], ["O", 0.0, 1.27, -2.03], ["O", 0.0, -1.27, -2.02], ["O", -1.27, 0.0, 2.03], ["O", 1.27, 0.0, 2.03], ["Si", 0.0, 0.0, -3.02], ["Si", 0.0, 0.0, 3.02], ["Hf", -3.28, 0.0, 1.49], ["Hf", 0.0, 3.28, -1.49], ["Hf", 3.29, 0.0, 1.49], ["Hf", 0.0, -3.29, -1.49], ["Si", -3.35, 0.0, -1.5], ["Si", 0.0, 3.35, 1.5]]}}}, "notes": {"on all the methods": ["Charges from +1 to −1 were calculated, in a supercell of 96 atoms whose images lie 11.1 Å apart. There, at one mean-value k-point, away from Γ, VASP relaxed 28 defect structures with PBEsol, and then, with r²SCAN, the best at each charge that the defect held. A relaxation stops, often at its first step in the second functional, once it is predicted to gain under 4 meV more in the first or 8 meV in the second (16 after its first step), and that gain is counted. One that runs out of steps may have up to 50 meV left. The size correction (after Kumagai and Oba) uses a static permittivity of 11.6. Of the structures in PBEsol, 16 began from random distortions, at charges of +1 and −1, and twelve of these came to no usable end. Where PBEsol left other forms near the best there, the lowest few were relaxed in r²SCAN too. That stage found no clearly lower state that is counted.", "The 4f electrons of Gd are held in the core, so any band edge, level or trapping that they would bring is left out.", "Only the nearest neighbours are listed, so longer bonds may be left out.", "Every value leaves out spin–orbit coupling, which in r²SCAN hardly changes the host's gap.", "The host was relaxed with its symmetry kept. On a coarser k-mesh that both codes took, VASP's gap with the supercell's PAW files differs from our DFT code's in HSE06 by −0.108 eV (−1.5%), and in DD-RSH-CAM by −0.195 eV (−2.2%). The conduction-band bottom is set by our DFT code's gap, so depths below it from VASP's cells would change by as much against VASP's own.", "DD-RSH-CAM's share of exact exchange comes from the electronic permittivity in r²SCAN, and wasn't made self-consistent. Fitted to the screening in the random-phase approximation on r²SCAN's bands, its inverse range is 1.49 Å⁻¹.", "The search can still miss a lower structure. In 91 settled defects of a random sample, twelve further random starting structures at each charge that they held lowered the least energy at some Fermi level by over 0.1 eV in 11, in r²SCAN's first supercell. The median of those falls was 0.4 eV (17% of the gap), and the largest 1.9 eV. Counting unstable charges too, 27 of 424 states fell by over 0.1 eV. This record's values include no such further random structures.", "To scale any error here, 0.1 eV is 1.4% of this crystal's gap in HSE06. The tests and other runs of ours that the methods' notes cite mostly used earlier builds of the programs."], "on r²SCAN": ["Aligned by the mean electrostatic potential, HSE06's valence-band top lies 0.82 eV below r²SCAN's, and its conduction-band bottom 0.48 eV above r²SCAN's, whose gap is 5.95 eV with the supercell's settings. Unless it is said below, a deep level stays put while those edges move, so its depth changes by that edge's shift.", "With r²SCAN, VASP also relaxed the states that are stable or nearly so in a larger supercell, of 252 atoms whose images lie 14.5 Å apart, and corrected them likewise. That changed their energies by −0.06 eV at 0 with the hole trapped and −0.03 eV at −1. The results include those changes, while the structures and the relaxation that follows a capture are the first cell's. Any other charge takes the change of the nearest one that was repeated without a trapped carrier. Counting from the valence-band top, the first cell alone gave (0/−1) at 0.82 eV.", "At the level (0/−1) the hole is localised on a single O (one with 1 Gd, 1 Hf and 1 Si neighbours). Its energy is taken from the orbital that it empties, in the distorted cell with that orbital filled, since r²SCAN would spread it out, and moves with the valence-band top from r²SCAN to HSE06. It isn't known whether the defect can turn positive, since no starting structure put a second hole into the first one's distortion.", "At a charge of −1, it has 8 O at 2.23 to 2.39 Å, where Hf had 8 O at 2.12 to 2.26 Å. At a charge of 0 the defect has the localised hole. 71% of its orbital is on one O. The O's bond to Si, of 1.61 Å, lengthens by 0.07 Å, its bond to Hf, of 2.17 Å, lengthens by 0.15 Å, and its bond to Gd, of 2.23 Å, lengthens by 0.10 Å.", "At a charge of 0 the defect can capture an electron from the conduction-band bottom, which frees 6.40 eV. The atoms then move, by 2.1 amu^½ Å in mass-weighted distance, and give 1.07 eV to phonons, so the emission peaks at 5.32 eV. Of that relaxation, 0.33 eV is the correction for the cell's size, mostly for the ions' polarisation beyond it. The motion and its forces are only those within the cell. By the forces that set off that motion, the phonons' mean energy is 74 meV, and so the Huang–Rhys factor is 15. That makes the band 0.66 eV wide at half its height in the cold, and 0.70 eV at 300 K. The two states' parabolas cross 6.6 eV up, which is the classical barrier to capture without light. Any error in HSE06's gap passes into these energies. Stiff modes rule the phonons' mean energy, so the Huang–Rhys factor is a lower bound. This isn't the light of a transition within Gd's own d or f shells, which wasn't calculated. The electron is taken from its band's edge, though by this method it first traps itself in this crystal, by 0.55 eV, which would lower the zero-phonon line by as much. In our tests of an earlier version of this method in GaN, emission peaks were 0.15 to 0.9 eV too low, or 4 to 26% of its gap.", "By this method a hole also traps itself in the perfect crystal, by 0.36 eV, so no more than the rest of its depth binds it to the defect.", "O₂ is taken as no richer than at 1000 K and 1 bar, and all else is at 0 K. With the Fermi level less than 4.02 eV below the conduction-band bottom its energy is below zero, so it would form until it had pushed the Fermi level back.", "HSE06 often makes so wide a gap too narrow, by a few tenths of an eV or, in the widest, by over 2 eV, so levels may lie further from one edge or both than is given, and one just inside the true gap may be missed. The edges' error also passes into the formation energies of charged states, and of those with a shallow or localised carrier.", "The chemical potentials rest on energies at 0 K in r²SCAN, by our DFT code, of the elements, the host and any competing phases, each relaxed within its symmetry and searched for lower magnetic states in small cells. Those phases were picked from lists of known and predicted crystals by earlier calculations and learned potentials' estimates, so one may have been missed. Unmeasured cells that seem to be only the host with a little of the guest weren't counted.", "The formation energy depends only on the difference between the two chemical potentials, and other pairs may give the same.", "In our DFT code's runs too the 4f electrons of Gd were held in the core, which can put a potential that is counted from the metal some tenths of an eV off."], "on HSE06": ["Our DFT code then relaxed the perfect cell and three of the defect's structures in HSE06, on the same lattice. The perfect cell's atoms moved by up to 0.01 Å, which gained 0.07 eV, and the defect's structures were given the same moves beforehand. The valence-band top and the gap of 7.24 eV are HSE06's by our DFT code for the crystal's own cell, whose atoms were relaxed likewise, but on a k-mesh and with its symmetry kept. That hardly changed the gap.", "At each structure's end our DFT code searched for a lower electronic state, with the net spin free. The atoms were held in that search, so it can miss a state that is lower only once they have moved. For the states that count it found none more than 0.03 eV lower.", "With r²SCAN, VASP also relaxed the states that are stable or nearly so in a larger supercell, of 252 atoms whose images lie 14.5 Å apart, and corrected them likewise. That changed their energies by −0.06 eV at 0 and −0.03 eV at −1. HSE06 wasn't run in that cell, and its energies at those charges are given the same changes. Any other charge takes the change of the nearest one that was repeated without a trapped carrier. Where its own hole is spread and not trapped, that state takes the change of the one without it.", "As the Fermi level rises through the gap, the defect's charge goes from +1 to −1. (+1/−1) lies 0.35 eV above the valence-band top and 6.90 eV below the conduction-band bottom. It takes more than one electron at once, but there the charge 0 lies 0.06 eV higher, so near that a negative U isn't shown.", "Counting from the valence-band top, the study from r²SCAN's energies, in the same gap, has (0/−1) at 0.85 eV. That study's energy at a charge of 0 isn't plain r²SCAN's, whose self-interaction tends to spread a carrier. The trapped hole's energy is taken from its orbital, as calculated in the same structure without that carrier.", "At a charge of −1, it has 8 O at 2.24 to 2.40 Å, where Hf had 8 O at 2.12 to 2.26 Å.", "The defect's own relaxation in HSE06 gained 0.06 eV at +1, 0.01 eV at 0 and 0.01 eV at −1. With self-interaction taken out, the study in r²SCAN traps a hole 0.85 eV from the valence-band top, at a charge of 0. Methods can differ by half an eV or more on such a carrier, even on one structure.", "The following capture's numbers are only for information, and aren't settled, since one of its two states isn't counted as stable. At a charge of 0 the defect can capture an electron from the conduction-band bottom, which frees 6.96 eV. The atoms then move, by 2.0 amu^½ Å in mass-weighted distance, and give 1.06 eV to phonons, so the emission peaks at 5.91 eV. Of that relaxation, 0.35 eV is the correction for the cell's size, mostly for the ions' polarisation beyond it. The motion and its forces are only those within the cell. By the forces that set off that motion, the phonons' mean energy is 76 meV, and so the Huang–Rhys factor is 14. That makes the band 0.67 eV wide at half its height in the cold, and 0.70 eV at 300 K. The two states' parabolas cross 8.3 eV up, which is the classical barrier to capture without light. Any error in HSE06's gap passes into these energies. This capture is at the level (0/−1), 0.28 eV above the valence-band top and 6.96 eV below the conduction-band bottom. That isn't among the levels above, since the state at a charge of 0 misses being stable by 0.06 eV where it comes nearest. In that state, with one unpaired electron and 64% of the atoms' spin on one O, it has 8 O at 2.18 to 2.40 Å, where Hf had 8 O at 2.12 to 2.26 Å.", "No starting structure put a second hole into the first one's distortion, so a state with two may lie lower than any here, which would deepen its level or add one.", "HSE06 often makes so wide a gap too narrow, by a few tenths of an eV or, in the widest, by over 2 eV, so levels may lie further from one edge or both than is given, and one just inside the true gap may be missed.", "This Gd has no valence electron left to give once the defect's charge is −1, so at +1 the further holes are on the host's atoms."], "on DD-RSH-CAM": ["Our DFT code then relaxed the perfect cell and three of the defect's structures in DD-RSH-CAM, on the same lattice. The perfect cell's atoms moved by up to 0.01 Å, which gained 0.30 eV, and the defect's structures were given the same moves beforehand. The valence-band top and the gap of 8.89 eV are DD-RSH-CAM's by our DFT code for the crystal's own cell, whose atoms were relaxed likewise, but on a k-mesh and with its symmetry kept. That narrowed the gap by 0.03 eV. DD-RSH-CAM's share of exact exchange falls from 100% at short range to 27% at long range, which is the inverse of the crystal's electronic permittivity, and is half way between at 0.3 Å. Where a band edge is made of d levels whose shell isn't full, DD-RSH-CAM's gap can be far too wide: by 1 to 3 eV in the monoxides from MnO to NiO (Liu et al., 2020, J. Phys.: Condens. Matter 32, 015502). In our tests it is 0.7 eV too wide in TiO₂, whose shell is empty, and in LiCoO₂, whose cobalt has no moment, it is 6.5 eV where HSE06 gives 4.2.", "At each structure's end our DFT code searched for a lower electronic state, with the net spin free. The atoms were held in that search, so it can miss a state that is lower only once they have moved. For the states that count it found none more than 0.03 eV lower.", "With r²SCAN, VASP also relaxed the states that are stable or nearly so in a larger supercell, of 252 atoms whose images lie 14.5 Å apart, and corrected them likewise. That changed their energies by −0.06 eV at 0 and −0.03 eV at −1. DD-RSH-CAM wasn't run in that cell, and its energies at those charges are given the same changes. Any other charge takes the change of the nearest one that was repeated without a trapped carrier. Where its own hole is spread and not trapped, that state takes the change of the one without it.", "As the Fermi level rises through the gap, the defect's charge goes from +1 to 0, then −1. (+1/0) lies 1.31 eV above the valence-band top and 7.59 eV below the conduction-band bottom. (0/−1) lies 1.46 eV above the valence-band top and 7.43 eV below the conduction-band bottom.", "Counting from the valence-band top, the study from r²SCAN's energies, in HSE06's gap of 7.2 eV, has (0/−1) at 0.85 eV. That puts (0/−1) 6.40 eV below HSE06's conduction-band bottom. That study's energy at a charge of 0 isn't plain r²SCAN's, whose self-interaction tends to spread a carrier. The trapped hole's energy is taken from its orbital, as calculated in the same structure without that carrier.", "At a charge of −1, it has 8 O at 2.25 to 2.40 Å, where Hf had 8 O at 2.13 to 2.26 Å. At a charge of 0, with one unpaired electron and 83% of the atoms' spin on one O, it has 8 O at 2.18 to 2.42 Å, where Hf had 8 O at 2.13 to 2.26 Å.", "The defect's own relaxation in DD-RSH-CAM gained 0.11 eV at +1, 0.04 eV at 0 and 0.01 eV at −1. With self-interaction taken out, the study in r²SCAN traps a hole 0.85 eV from the valence-band top, at a charge of 0. Methods can differ by half an eV or more on such a carrier, even on one structure.", "At a charge of 0 the defect can capture an electron from the conduction-band bottom, which frees 7.43 eV. The atoms then move, by 2.4 amu^½ Å in mass-weighted distance, and give 1.44 eV to phonons, so the emission peaks at 5.99 eV. Of that relaxation, 0.35 eV is the correction for the cell's size, mostly for the ions' polarisation beyond it. The motion and its forces are only those within the cell. By the forces that set off that motion, the phonons' mean energy is 77 meV, and so the Huang–Rhys factor is 19. That makes the band 0.78 eV wide at half its height in the cold, and 0.82 eV at 300 K. The two states' parabolas cross 6.2 eV up, which is the classical barrier to capture without light. Any error in DD-RSH-CAM's gap passes into these energies. Stiff modes rule the phonons' mean energy, so the Huang–Rhys factor is a lower bound. This isn't the light of a transition within Gd's own d or f shells, which wasn't calculated. This hybrid's light, as it's calculated here, wasn't checked against measurement.", "No starting structure put a second hole into the first one's distortion, so a state with two may lie lower than any here, which would deepen its level or add one.", "The charge 0 is stable by only 0.07 eV, which is within this method's error, so it may not be stable at all. In the study in r²SCAN, the last hole at a charge of +1 is bound hardly more deeply, if at all, than one that traps itself in the perfect crystal, which gains 0.36 eV with its self-interaction avoided. So it may belong or pass to the host, and that charge may not be stable.", "The search can miss holes that are trapped on separate anions, and the hybrid was given a further start for them only where its notes say so, on one choice of atoms. So a state with several holes may lie lower than any here, by some tenths of an eV or more, which would move or add levels on the valence band's side.", "This Gd has no valence electron left to give once the defect's charge is −1, so at +1 the further holes are on the host's atoms."]}, "run_times": ["HSE06 single point, with a search for lower states, in our DFT code, 2 runs (96 atoms): 246 to 658 s each on 8 vCPUs (AMD EPYC).", "HSE06 relaxation, with a search for lower states, in our DFT code, 4 runs (96 atoms): 410 to 1,126 s each on 8 vCPUs (AMD EPYC).", "HSE06 band edges of the host in our DFT code (12 atoms): 18 s on 16 vCPUs (AMD EPYC).", "HSE06 relaxation of the host's own cell in our DFT code (12 atoms): 39 s on 8 vCPUs (AMD EPYC).", "HSE06 band edges of the host in our DFT code (12 atoms): 88 s on 8 vCPUs (Intel Xeon).", "DD-RSH-CAM single point, with a search for lower states, in our DFT code, 2 runs (96 atoms): 529 to 839 s each on 8 vCPUs (AMD EPYC).", "DD-RSH-CAM relaxation, with a search for lower states, in our DFT code, 4 runs (96 atoms): 620 to 3,467 s each on 8 vCPUs (AMD EPYC).", "DD-RSH-CAM band edges of the host in our DFT code (12 atoms): 33 s on 16 vCPUs (AMD EPYC).", "DD-RSH-CAM relaxation of the host's own cell in our DFT code (12 atoms): 637 s on 8 vCPUs (Intel Xeon).", "DD-RSH-CAM band edges of the host in our DFT code (12 atoms): 148 s on 8 vCPUs (Intel Xeon).", "HSE06 single point of a reference in our DFT code, 2 runs (2 atoms): 27 to 61 s each on 8 vCPUs (AMD EPYC).", "r²SCAN single point, with a search for lower states, in our DFT code, 3 runs (96 atoms): 58 to 134 s each on 8 vCPUs (AMD EPYC, Intel Xeon).", "r²SCAN single point of a reference in our DFT code, 2 runs (2 atoms): 6 to 7 s each on 8 vCPUs (AMD EPYC)."]}